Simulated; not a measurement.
{"series": "Ir(C2H4)2(acac)* (acac is acetylacetonate, C5H7O2), on the clean faces of conductors", "what_changes": "the face", "about": "These values are gathered from the members' own records, and the series may have further members that aren't given here. A pair of members is compared in the methods that have both. The methods disagree on it if two put it in opposite orders, each by more than any stated margin, and it's otherwise too close to tell if one is within that margin. Signs are counted likewise. A percentage is null where the mean size is within the margin. Agreement between methods doesn't show that they're right.", "quantities": [{"quantity": "the energy of Ir(C2H4)2(acac)(g) → Ir(C2H4)2(acac)*, in eV", "methods_and_checks": ["Plane-wave PAW DFT. rev-vdW-DF2 made the structures and vibrations, from starts that learned potentials proposed, and r²SCAN+rVV10, optB88-vdW and RPBE are single points on those structures. optB88-vdW is close kin to rev-vdW-DF2, so their agreement shows little, and RPBE has no dispersion, so it binds large fragments too weakly. A star marks what is adsorbed. Each fragment is alone in its cell on a clean face, where a film that grows is crowded and rough. Energies are electronic, with no zero-point energy unless they say so. Against 9 binding energies of H, O and small molecules on Ru, Rh and Ir, derived from measurements, the mean absolute error was 0.33 eV (29% of the mean size) in rev-vdW-DF2, 0.49 (43%) in r²SCAN+rVV10, 0.33 (29%) in optB88-vdW and 0.29 (25%) in RPBE. In rev-vdW-DF2, all of them were too strong. RPBE's error is mostly that of NH₃ and two alkanes, which it binds too weakly or not at all. In rev-vdW-DF2, 7 differences between them of over 0.2 eV (0.61 on average) were 25% off, and 100% had the right sign. So rev-vdW-DF2 missed our pass mark (0.2 eV and 25%, with differences under 50% off and 85% right in sign). Trends between faces are barely tested. No measured case had a halogen, a precursor or a large ligand, or was on Mo or a compound. In all 26 whole reactions that were checked against tabulated enthalpies (of metal halides, carbonyls and RuO₄), all four methods put the way from the gaseous precursor to the film too far uphill, by a mean 1.6 to 1.9 eV a molecule (47% to 57% of the mean size). Their spread doesn't show this error, and how it's shared among the steps is unknown."], "members": [{"member": "Ir(100)", "rev-vdW-DF2": -3.59, "r²SCAN+rVV10": -4.29, "optB88-vdW": -3.46, "RPBE": -0.67}, {"member": "Ir(111)", "rev-vdW-DF2": -2.49, "r²SCAN+rVV10": -3.06, "optB88-vdW": -2.48, "RPBE": 0.33}, {"member": "Ir(211)", "rev-vdW-DF2": -3.2, "r²SCAN+rVV10": -3.92, "optB88-vdW": -3.1, "RPBE": -0.46}], "agreement": {"margin": 0.05, "all methods but RPBE": {"on_each_member's_sign": {"agree": 3, "disagree": 0}, "on_each_pair's_order": {"agree": 3, "disagree": 0}}, "all methods": {"on_each_member's_sign": {"agree": 2, "disagree": 1}, "on_each_pair's_order": {"agree": 3, "disagree": 0}}, "r²SCAN+rVV10 against rev-vdW-DF2": {"on_each_member's_sign": {"agree": 3, "disagree": 0}, "on_each_pair's_order": {"agree": 3, "disagree": 0}, "mean_difference": -0.663, "mean_absolute_difference_as_percent_of_the_mean_size": 21.4, "mean_absolute_difference_in_changes_between_members_as_percent_of_their_mean_size": 13.6}, "optB88-vdW against rev-vdW-DF2": {"on_each_member's_sign": {"agree": 3, "disagree": 0}, "on_each_pair's_order": {"agree": 3, "disagree": 0}, "mean_difference": 0.08, "mean_absolute_difference_as_percent_of_the_mean_size": 2.6, "mean_absolute_difference_in_changes_between_members_as_percent_of_their_mean_size": 10.9}, "RPBE against rev-vdW-DF2": {"on_each_member's_sign": {"agree": 2, "disagree": 1}, "on_each_pair's_order": {"agree": 3, "disagree": 0}, "mean_difference": 2.83, "mean_absolute_difference_as_percent_of_the_mean_size": 91.4, "mean_absolute_difference_in_changes_between_members_as_percent_of_their_mean_size": 16.4}}}]}